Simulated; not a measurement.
{"formula": "CaPtZn", "space_group": "P-62m", "property": "optical response and colour of a metal", "method": {"name": "r²SCAN", "program": "dft", "known_error": "In our tests on 21 metals, its reflectance near 633 nm missed the measured one by 4 percentage points in the median, but by 19 to 28 in copper, TiN and AuAl₂, and in an earlier test by 38 in VN."}, "notes": ["The spectrum is that of independent particles, without local fields or spin–orbit coupling. The free electrons' damping isn't calculated, but taken as 0.1 eV. The transitions between bands are smeared by 0.1 eV, and their lifetimes, which would smooth peaks and dips, are left out.", "A reflectance is a flat surface's at normal incidence, and the colour is that of its mirror reflection in daylight. They and ε are means over polarisations. The film is free-standing and has that mean ε, and the sunlight is AM1.5G. The sphere is far smaller than the wavelength, and a value for a range is a mean over photon energy.", "The lowest plasmon is taken as the first energy at which ε₁ rises through zero with an ε₂ under 2, or under 5 if that zero is sharp. The strongest peak of energy loss can lie far higher. Over 8 eV ε₁ often grazes zero, so the plasmon can be many eV wide, and another zero could have counted. Its energy hasn't been tested against measurement."], "caution": "The crystal's structure or ground state is in some doubt; see the notes after the results.", "values": {"unscreened_plasma_energy_of_free_electrons_eV": 4.43, "least_unscreened_plasma_energy_over_polarisations_eV": 4.34, "polarisation_of_plasmon_and_onset": "none, as they are those of the mean ε", "lowest_plasmon_eV": 8.03, "interband_onset_eV": null, "reflectance_percent": {"450 nm": 46, "550 nm": 67, "633 nm": 64, "650 nm": 63}, "permittivity_at_633_nm": {"ε1": -11, "ε2": 18}, "interband_ε2": {"0.5 eV": 37, "0.75 eV": 44, "1 eV": 30, "1.25 eV": 32, "1.5 eV": 30, "2 eV": 17, "3 eV": 8.2, "5 eV": 4.5}, "plasmonic_quality_−ε1/ε2_at_633_nm": 0.62, "colour_CIELAB": {"L*": 84, "a*": -6, "b*": 16, "C*": 17}, "sunlight_absorbed_by_an_opaque_piece_percent": 38, "daylight_through_a_10_nm_film_percent": 32, "width_of_hyperbolic_range_eV": 0.0, "absorption_of_a_small_sphere_in_water_um2_per_um3": {"400 to 700 nm": 24, "700 to 1350 nm": 4.8}, "mean_interband_ε2_from_800_to_2500_nm": 35}, "structure": {"cell": {"a": 7.038, "c": 4.105}, "sites": [["Ca", "3f", 0.4144, 0, 0], ["Pt", "1a", 0, 0, 0], ["Pt", "2d", "1/3", "2/3", 0.5], ["Zn", "3g", 0.759, 0, 0.5]], "relaxed_in": "r²SCAN", "starting_structure": "a calculated one from the Open Quantum Materials Database"}, "ground_state": {"method": "r²SCAN", "program": "dft", "energy_above_hull_meV_per_atom": 40, "magnetic_order": "none"}, "notes_on_the_results": {"notes": ["The free electrons' plasma energy is 4.43 eV (4.5 across c and 4.3 along c). The mean ε₁ first rises through zero at 1.17 eV, but with an ε₂ of 30 that is too damped to count as a plasmon. The lowest zero that is sharp, or has little loss, is the plasmon at 8.03 eV. By axis, the lowest plasmons are: none under 8 eV (a zero at 6.18 eV is too damped) across c and 6.18 eV (a zero at 1.10 eV is too damped) along c.", "Up to 8 eV, the mean ε₂ of the transitions between bands has local peaks of 37 at 1.4 eV, 10 at 3.4 eV and 4.0 at 6.7 eV. It is already over 1 at 0.3 eV, the lowest energy that is looked at, so no onset is given. A clear window, in which it stays under 1 just above the plasmon, is looked for only where the plasmon lies under 5 eV.", "At 633 nm, by axis, ε is −16 + 20i across c and −0.72 + 13i along c. Depending on the polarisation, it reflects 72% across c and 48% along c, a contrast of 24 points.", "The absorption of a small sphere of it in water has no strong, clear peak between 0.5 and 5 eV, but rises to 116 μm² per μm³ by 5 eV. The sphere's plasmon needs ε₁ near −3.5 and a small ε₂.", "From 2.56 eV to 3.46 eV, ε₁ is negative for one polarisation and positive for another, and that is the widest of several such stretches. But to count as hyperbolic it has to be larger in size than ε₂ in both, and no such range is 0.05 eV wide. Within that stretch it comes nearest at 2.92 eV, where ε is −2.9 + 7.3i across c and 3.1 + 9.6i along c.", "The remaining notes are on the crystal's structure and ground state.", "The crystal lies 40 meV per atom above another structure of this formula, one built by analogy with a form of CaPdZn, in space group Pnma."]}, "run_times": {"this_property": ["r²SCAN single point with independent-particle optics (9 atoms, 396 k-points, 144 bands, k·p interpolation between the k-points): 1.7 min on 4 vCPUs (AMD EPYC)."]}}